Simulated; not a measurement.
{"formula": "Y3Os4Si12", "space_group": "Cmce", "property": "relaxed structure and formation energy", "method": {"name": "r²SCAN", "program": "our DFT code", "known_error": "On alloys and other crystals with few anions or none in our tests, it missed measured formation enthalpies by 0.05 eV per atom and volumes by 1.5% on average. Its competing phases and elements may have used any of our builds. Put on one zero, their energies agreed within 0.13 meV per atom in nine of ten, but about one magnetic run in fifty ended in another state."}, "notes": ["A learned potential took the relaxation's first steps, and DFT finished it. No distortion of lower symmetry was looked for, except any that an order of spins or orbitals brings, so the crystal may be unstable against one.", "The values with spin–orbit coupling rest on a further run, with no atom moved. All the others leave it out. In our tests on six compounds, our DFT code and VASP differed by 0.01 eV per atom on average in the coupling's effect on the formation energy.", "The hull is built from a list of measured and predicted phases of these elements, in the same method. Most of those were relaxed by a learned potential and then loosely by DFT, which in a few left the potential's cell as it was.", "In our tests the cohesive energies of 22 transition metals missed by 0.4 eV per atom on average, and a compound carries its elements' errors in proportion.", "The states at the Fermi level are averaged over about 0.1 eV.", "A label such as Y1 counts that element's sites, in the structure's order.", "The formation energy is relative to hcp Y (ferromagnetic in r²SCAN, unlike the real metal; the moments lower that metal by about 40 meV per Y atom), hcp Os and diamond Si.", "Our list of phases has no other structure of this formula, so none was compared."], "values": {"formation_energy_eV_per_atom": -0.588, "energy_above_hull_meV_per_atom": 22, "cohesive_energy_eV_per_atom": 5.9, "band_gap_eV": 0.0, "states_at_fermi_level_per_eV_per_atom": 0.2, "unenhanced_sommerfeld_coefficient_mJ_per_K2_per_mol_of_atoms": 0.47, "density_g_per_cm3": 7.4, "volume_Å3_per_atom": 16.11, "magnetic_order": "none", "formation_energy_with_spin_orbit_eV_per_atom": -0.577, "band_gap_with_spin_orbit_eV": 0.0, "states_at_fermi_level_with_spin_orbit_per_eV_per_atom": 0.2, "dimensions_of_bonding": 3, "is_polar": false, "nearest_neighbours_Å": {"Os–Si": 2.33, "Y–Si": 2.98}, "neighbours": {"Y1": "12 Si (2 at 3.03, 2 at 3.04 and 8 at 3.11 Å) and 6 Os (2 at 3.12 and 4 at 3.20 Å)", "Y2": "12 Si at 2.98 to 3.22 Å and 4 Os (2 at 3.24 and 2 at 3.26 Å)", "Os1": "5 Si (1 at 2.33 and 4 at 2.42 Å) and 5 Y (1 at 3.12, 2 at 3.24 and 2 at 3.26 Å)", "Os2": "7 Si (1 at 2.37, 2 at 2.41 and 4 at 2.52 Å), 1 Os at 2.93 Å and 2 Y at 3.20 Å", "Si1": "1 Os at 2.33 Å, 4 Si at 2.46 Å and 4 Y (2 at 2.98 and 2 at 3.01 Å)", "Si2": "3 Os (1 at 2.37 and 2 at 2.41 Å), 4 Si (2 at 2.61 and 2 at 2.62 Å) and 2 Y at 3.03 and 3.04 Å", "Si3 and Si4": "2 Os at 2.42 to 2.52 Å, 4 Si at 2.46 to 2.65 Å and 3 Y at 3.11 to 3.22 Å [2 more Si at 3.14 to 3.15 Å]"}, "lowest_mixture_of_other_formulas": [{"formula": "Y5Os4Si14", "space_group": "P2_1/c", "share_of_atoms": 0.726, "formation_energy_eV_per_atom": -0.673, "structure_is_from": "the Materials Project"}, {"formula": "OsSi2", "space_group": "Cmce", "share_of_atoms": 0.253, "formation_energy_eV_per_atom": -0.479, "structure_is_from": "the Materials Project"}, {"formula": "Si", "share_of_atoms": 0.021}], "energy_above_that_mixture_meV_per_atom": 22}, "structure": {"cell": {"a": 18.494, "b": 8.134, "c": 8.138}, "sites": [["Y", "4a", 0, 0, 0], ["Y", "8e", 0.25, 0.2478, 0.25], ["Os", "8d", 0.1686, 0, 0], ["Os", "8f", 0, 0.1274, 0.6276], ["Si", "8d", 0.2948, 0, 0], ["Si", "8f", 0, 0.1665, 0.3338], ["Si", "16g", 0.1172, 0.0028, 0.7267], ["Si", "16g", 0.1172, 0.2267, 0.5045]], "relaxed_in": "r²SCAN", "before_relaxation": {"source": "a calculated one from the Materials Project", "space_group": "Cmce", "cell": {"a": 18.491, "b": 8.135, "c": 8.14}, "sites": [["Y", "4a", 0, 0, 0], ["Y", "8e", 0.25, 0.2477, 0.25], ["Os", "8d", 0.1685, 0, 0], ["Os", "8f", 0, 0.1276, 0.6277], ["Si", "8d", 0.2947, 0, 0], ["Si", "8f", 0, 0.1664, 0.3338], ["Si", "16g", 0.1172, 0.003, 0.7266], ["Si", "16g", 0.1173, 0.2266, 0.5045]]}}, "notes_on_the_results": {"notes": ["The relaxed crystal is itself among the listed phases, one from the Materials Project, and the Materials Project or the COD lists a sample in its space group.", "No lower state came from starting with parallel or opposed spins."]}, "run_times": {"relaxation_and_ground_state": ["The learned potential PET-MAD, first guess at the structure, which DFT may not use (38 atoms): 10 s on 4 vCPUs (Intel Xeon).", "Our DFT code, r²SCAN single point, 12 runs: from 10 s (38 atoms, 75 k-points, light settings) to 50 s (76 atoms, 36 k-points, spin-polarised, light settings) on 16 vCPUs (AMD EPYC), summing to 4.9 min.", "Our DFT code, r²SCAN relaxation (38 atoms, 72 k-points, 6 steps): 32 s on 16 vCPUs (AMD EPYC).", "Our DFT code, r²SCAN single point with band energies (38 atoms, 90 k-points, bands at 96 k-points): 42 s on 16 vCPUs (AMD EPYC).", "Our DFT code, r²SCAN single point with density of states (38 atoms, 36 k-points, 288-point k-mesh for the density of states): 29 s on 16 vCPUs (AMD EPYC).", "Our DFT code, r²SCAN+SOC single point with density of states (38 atoms, 36 k-points, 288-point k-mesh for the density of states): 91 s on 16 vCPUs (AMD EPYC).", "Together these used 2.2 vCPU-hours."]}}